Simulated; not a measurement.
{"material": "A free film of tetragonal (P4₂/nmc) ZrO2 with (001) faces, 6 layers of cations thick, at its crystal's own lattice, with 1 × (HCl taken up) on each face of the cell", "series": ["A free film of tetragonal (P4₂/nmc) ZrO2 with (001) faces, 6 layers of cations thick, at its crystal's own lattice, with both faces ended alike. What changes is the ending.", "A free film of a compound in the phase tetragonal (P4₂/nmc) with (001) faces, 6 layers of cations thick, at its crystal's own lattice, with 1 × (HCl taken up) on each face of the cell. What changes is the compound.", "A free film of ZrO2 with faces that come from the fluorite cube's {100}, 6 layers of cations thick, at its crystal's own lattice, with 1 × (HCl taken up) on each face of the cell. What changes is the phase and its face.", "A free film of tetragonal (P4₂/nmc) ZrO2 with (001) faces, 6 layers of cations thick, at its crystal's own lattice, with n × (HCl taken up) on each face of the cell. What changes is the number n."], "method": "Plane-wave PAW DFT in VASP 6.6.1, with static nuclei and a 600 eV cutoff, on a neutral periodic film of Zr12O24Cl2H2 with 14 Å of vacuum and a dipole correction. It was cut from the crystal's r²SCAN+rVV10 structure (indexed on a cell of 3.595, 3.595 and 5.204 Å at 90.0°, 90.0° and 90.0°), with a face of 5.084 × 5.084 Å at 90.0°. Energies are on a 2×2 k-mesh that is shifted off Γ. Levels are on a 2×2 one with Γ, which can miss a band's edge, and so are HSE06's energies, as differences from r²SCAN+rVV10's. One-shot HSE06 is HSE06's energy and levels on r²SCAN+rVV10's orbitals, without self-consistency. There is no vibrational energy, substrate or electrode. The learned potential PET-MAD, with an electrostatic term of ours, relaxed 423 arrangements of a face on 1 cut of the crystal, with the inside held, and then 87 whole films. It also relaxed 2 starts made from the forms that like films take at another thickness or strain, in a smaller cell or in a like compound. With steps from PET-MAD, r²SCAN+rVV10 relaxed 5 structures, and this is the lowest. The others ended +0.20, +0.24, +0.32 and +0.45 eV from it. One that only DFT keeps may have little or no barrier against leaving its phase. No larger cell was searched, and no other phase unless this film or a like one fell into it. Every atom was free, with no symmetry. The other functionals' values are single points on that structure and on its crystal's. By our own marks, a film keeps its phase if at most a twentieth of its middle layers' bonds break, as few are new, and as vectors they lie within 0.3 Å of the crystal's on average, and keep 40% of the differences between their lengths. A bond that moves by over 1.2 Å counts as broken.", "known_errors": ["We have no measured energy for this sort of ending.", "The crystals' ionisation energies in HSE06, one-shot or self-consistent, against 9 from photoemission on oxides and GaN: 7% off on average (our mark is 10%), and 3 are too large in size; the changes between them are 71% off (mark 50%), and 24 of 27 go the right way. This missed our marks.", "A search with twice the effort, from another seed, found a lower form, by over 0.02 J/m², in 3 of 34 films with an ending or moved ions that keep their phase. The largest gain was 0.09 J/m², or 8% of their mean surface energy.", "The records give the forms so found, but a film with no such start may have missed as much.", "With hydrogen on the faces, the levels depend on which of several nearly tied arrangements is lowest. In 33 of our first 94 watered films with several forms, those within 0.1 eV of each other differed by over 0.5 eV in the vacuum's step, and by up to 1.9 eV, or 30% of an ionisation energy.", "In PBEsol, Quantum ESPRESSO's energies for each area differ from VASP's by 1.1% on average, in 82 of our bare films.", "On average over the 319 of our bare ZrO2 films that had both, one-shot HSE06 differs from self-consistent HSE06 by 0.2% in the energy for each area, +0.05 eV (+0.6%) in the ionisation energy and +0.12 eV (+2.4%) in the gap."], "doubts": ["Some of these results are doubtful; see the notes after them."], "thickness_at_the_crystal's_density_nm": 1.56, "r²SCAN+rVV10_phase": "Of the 48 bonds that its middle has as cut, it has broken 6, and it has made 0 new. As vectors they lie 0.60 Å from the crystal's, and have 162% of the differences between their lengths. The coordination there is 6.6. So it has left its phase, as it was cut. Of the compound's crystals that we calculated, each turned and strained to fit, the nearest to its middle is monoclinic (P2₁/c), with the atoms a root-mean-square 0.13 Å off, and the next is non-polar orthorhombic (Pbcn), at 0.31 Å.", "energies": {"about": "The film's energy over that of its crystal and the gases, for the area of its two faces, so it's their mean. The cell takes up 2 HCl, as free molecules at 0 K.", "excess_energy_J_per_m2": {"r²SCAN+rVV10": 0.524, "r²SCAN": 0.361, "PBEsol": 0.24, "LDA": 0.238, "one-shot HSE06": 0.235, "HSE06": 0.238, "spread_as_percent_of_the_main_value": 55}, "the_compound's_usual_phase": "monoclinic (P2₁/c)", "the_film's_energy_over_that_phase's_crystal_and_the_gases_meV_per_cation": {"r²SCAN+rVV10": 201.9, "r²SCAN": 176.8, "PBEsol": 143.1, "LDA": 118.8, "one-shot HSE06": 159.8, "HSE06": 159.2}, "its_own_crystal's_part_of_that_meV_per_cation": {"r²SCAN+rVV10": 60.9, "r²SCAN": 79.8, "PBEsol": 78.7, "LDA": 54.7, "one-shot HSE06": 96.6, "HSE06": 95.3}, "coverage": "3.87 × (HCl taken up) per nm²", "energy_of_the_change_from_the_bare_film_eV": {"for": "each (HCl taken up)", "r²SCAN+rVV10": -1.814, "r²SCAN": -1.651, "PBEsol": -1.797, "LDA": -2.3, "one-shot HSE06": -1.668, "HSE06": -1.67, "methods_agree_on_the_sign": "yes"}}, "r²SCAN+rVV10_stress": {"about": "The film's stress beyond its crystal's, as the mean of its two faces. It's positive where a face would shrink, and x is along the cell's first axis.", "excess_stress_N_per_m": {"xx": -5.67, "yy": -7.71, "xy": -1.52}}, "levels_eV": {"the_top's_vacuum_over_the_bottom's": {"r²SCAN+rVV10": 0.0, "r²SCAN": 0.0, "PBEsol": 0.0, "LDA": 0.0, "HSE06": 0.0}, "about_the_edges": "Against the vacuum beside each face. The film's own edges are its last filled and first empty levels, wherever in the film they lie.", "the_film's_own_edges": {"r²SCAN+rVV10": {"top": {"ionisation_energy": 7.92, "electron_affinity": 4.11}, "bottom": {"ionisation_energy": 7.92, "electron_affinity": 4.11}, "gap": 3.81}, "one-shot HSE06": {"top": {"ionisation_energy": 8.62, "electron_affinity": 3.67}, "bottom": {"ionisation_energy": 8.62, "electron_affinity": 3.67}, "gap": 4.95}, "HSE06": {"top": {"ionisation_energy": 8.58, "electron_affinity": 3.75}, "bottom": {"ionisation_energy": 8.58, "electron_affinity": 3.75}, "gap": 4.83}}}, "r²SCAN+rVV10_structure": {"about": "Coordinations are Hoppe's effective ones, with their weighted bond lengths. An anion's charge is Bader's, with its hydrogens'. A face's anions are those down to 1.2 Å under its outer layer of cations.", "space_group_within_0.05_A": "P-1", "its_cut_leaves_two_like_faces": true, "the_crystal": {"coordination": 6.7, "bond_A": 2.156, "bader_charge_e": 2.69, "anions": ["8 O on 4 cations at 2.23 Å, -1.34 e"]}, "layers_of_cations_from_the_top": {"coordination": [5.9, 6.4, 6.6, 6.6, 6.4, 5.9], "bond_A": [2.144, 2.119, 2.124, 2.124, 2.119, 2.144], "bader_charge_e": [2.62, 2.67, 2.67, 2.67, 2.67, 2.62]}, "spacings_between_them_A": [2.688, 2.684, 2.685, 2.683, 2.688], "their_changes_from_the_crystal's_percent": [3.3, 3.1, 3.2, 3.1, 3.3], "each_face's_anions_and_any_foreign_ones_inside": {"top": ["1 Cl on 2 cations at 2.63 Å, -0.66 e", "1 O on 2 cations at 1.98 Å, -1.22 e", "1 O on 3 cations at 2.09 Å, -1.30 e", "1 O on 4 cations at 2.20 Å, -1.35 e", "1 OH on 2 cations at 2.13 Å, -0.69 e"], "bottom": ["1 Cl on 2 cations at 2.63 Å, -0.66 e", "1 O on 2 cations at 1.98 Å, -1.22 e", "1 O on 3 cations at 2.09 Å, -1.30 e", "1 O on 4 cations at 2.20 Å, -1.35 e", "1 OH on 2 cations at 2.13 Å, -0.69 e"]}, "cell_A": [[5.084, 0.0, 0.0], [0.0, 5.084, 0.0], [0.0, 0.0, 31.3]], "fractional_positions": {"Cl": "0.6329 0.7148 0.7764; 0.8707 0.2896 0.2236", "H": "0.2487 0.9898 0.7464; 0.2549 0.0145 0.2536", "O": "0.4636 0.2286 0.7454; 0.1267 0.8566 0.7340; 0.9925 0.3403 0.6995; 0.6359 0.7607 0.6767; 0.5454 0.2525 0.6643; 0.1762 0.6853 0.6486; 0.0835 0.1855 0.6104; 0.7176 0.7466 0.5906; 0.6231 0.2561 0.5802; 0.2517 0.8130 0.5626; 0.1689 0.3136 0.5236; 0.7987 0.7568 0.5050; 0.7045 0.2470 0.4950; 0.3342 0.6903 0.4764; 0.2515 0.1910 0.4374; 0.8801 0.7480 0.4198; 0.7856 0.2574 0.4093; 0.4197 0.8185 0.3896; 0.3273 0.3188 0.3513; 0.9580 0.7517 0.3357; 0.8676 0.2436 0.3233; 0.5110 0.6640 0.3005; 0.3769 0.1478 0.2659; 0.0400 0.7757 0.2546", "Zr": "0.7602 0.0409 0.7188; 0.3366 0.5291 0.7102; 0.8514 0.4670 0.6352; 0.4102 0.9600 0.6220; 0.9281 0.0425 0.5495; 0.4927 0.5421 0.5362; 0.0103 0.4618 0.4637; 0.5750 0.9613 0.4505; 0.0932 0.0442 0.3780; 0.6520 0.5372 0.3648; 0.1669 0.4752 0.2898; 0.7434 0.9634 0.2812"}}, "notes_on_the_results": {"doubts": ["This film has left the phase that it was cut from, so its values are those of what it became, and its energy for each area isn't that phase's surface energy. ", "The bare film that its change counts from is only metastable, 0.03 J/m² over one that has left the phase, in r²SCAN+rVV10."]}, "run_times": ["a crystal's r²SCAN+rVV10 relaxation in VASP, with steps from PET-MAD, 10 runs (12 to 24 atoms): 274 to 1,537 s each on 16 vCPUs (AMD EPYC, Intel Xeon).", "a search of the faces with the learned potential PET-MAD, 5 runs (36 to 40 atoms): 118 to 338 s each on 16 vCPUs (AMD EPYC, Intel Xeon).", "a film's r²SCAN+rVV10 relaxation in VASP, with steps from PET-MAD, 8 runs (36 to 40 atoms): 504 to 2,146 s each on 16 vCPUs (AMD EPYC, Intel Xeon).", "relaxations with the learned potential PET-MAD, 4 runs (36 to 40 atoms): 34 to 69 s each on 8 vCPUs (AMD EPYC, Intel Xeon).", "a film's single points in VASP, in r²SCAN+rVV10, r²SCAN, PBEsol and the LDA, with Bader's charges by critic2, 2 runs (36 to 40 atoms): 590 to 641 s each on 16 vCPUs (AMD EPYC).", "a film's one-shot HSE06 single point in VASP, after one in r²SCAN+rVV10, 2 runs (36 to 40 atoms): 411 to 607 s each on 16 vCPUs (AMD EPYC, Intel Xeon).", "a film's HSE06 single point in VASP, after one in r²SCAN+rVV10, 2 runs (36 to 40 atoms): 2,101 to 4,218 s each on 32 vCPUs (AMD EPYC, Intel Xeon).", "a crystal's single points in VASP, in r²SCAN+rVV10, r²SCAN, PBEsol and the LDA, with Bader's charges by critic2 (12 atoms): 151 s on 8 vCPUs (AMD EPYC).", "a crystal's one-shot HSE06 single point in VASP, after one in r²SCAN+rVV10, 3 runs (12 atoms): 97 to 197 s each on 8 vCPUs (AMD EPYC).", "a crystal's HSE06 single point in VASP, after one in r²SCAN+rVV10 (12 atoms): 714 s on 16 vCPUs (AMD EPYC).", "a crystal's single points in VASP, in r²SCAN+rVV10, r²SCAN, PBEsol and the LDA, with Bader's charges by critic2, 2 runs (12 atoms): 155 to 179 s each on 16 vCPUs (AMD EPYC).", "a crystal's HSE06 single point in VASP, after one in r²SCAN+rVV10, 2 runs (12 atoms): 952 to 1,148 s each on 32 vCPUs (AMD EPYC).", "a crystal's r²SCAN+rVV10 relaxation in VASP, with steps from PET-MAD, 2 runs (12 atoms): 330 to 446 s each on 8 vCPUs (Intel Xeon).", "a molecule's r²SCAN+rVV10 relaxation in VASP, and its single points in the other functionals (2 atoms): 239 s on 16 vCPUs (AMD EPYC)."]}